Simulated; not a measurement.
{"formula": "InPO4", "space_group": "Pnma", "property": "Seebeck coefficient against doping and temperature", "of": {"carriers": "holes"}, "method": {"name": "Boltzmann equation at a constant relaxation time, on HSE06's bands with spin–orbit coupling, as our own script fitted them to its levels and r²SCAN's", "program": "The DFT code and BoltzTraP2 26.3.1", "known_error": "In our only tests with gaps over 1 eV in r²SCAN, on three oxides and TiCoSb, whose gaps reach 2.2 eV, it fell short of all 14 measured coefficients, typically by a third. Our checks add no k-points between the lines that a note describes, so a value can occasionally be off by several times what they show, above all where many bands cross near an edge, as in a supercell."}, "notes": ["Each mass is that of one parabolic band with as many holes and the same conductivity or Seebeck coefficient.", "While one sign of carrier conducts, the coefficient depends on how the relaxation time changes with energy, and not on its length. The second set of values has scattering in proportion to the density of states, which in doped crystals missed measurements by more, nearly always falling short, and sometimes had the wrong sign.", "Doping only moves the Fermi level in the static crystal's bands, which is crude at 10²¹ per cm³. Phonon drag and polarons are left out, and whether the crystal can be so doped or so heated isn't calculated.", "The remaining notes are on the crystal's structure and ground state.", "A real form can lie above another if it is made at high pressure or temperature. DFT can also misrank two forms, as r²SCAN puts rutile above anatase, and hcp Co above bcc.", "The gap in r²SCAN is typically 20 to 30% too narrow, by our tests."], "caution": "Some of these results are doubtful; see the notes after them.", "values": {"net_doping_per_cm3": [1e+18, 1e+19, 1e+20, 1e+21], "seebeck_coefficient_microvolt_per_K": {"300 K": [684, 485, 288, 115], "600 K": [764, 565, 368, 177], "900 K": [805, 606, 408, 213]}, "seebeck_coefficient_with_scattering_by_density_of_states_microvolt_per_K": {"300 K": [655, 456, 257, 71], "600 K": [717, 519, 321, 128], "900 K": [758, 560, 362, 166]}, "seebeck_coefficient_by_axis_microvolt_per_K": {"a": {"300 K": [844, 646, 448, 230], "600 K": [882, 683, 483, 271], "900 K": [892, 693, 494, 290]}, "b": {"300 K": [681, 482, 285, 110], "600 K": [756, 558, 360, 168], "900 K": [796, 598, 400, 204]}, "c": {"300 K": [678, 480, 282, 105], "600 K": [750, 551, 354, 161], "900 K": [787, 588, 390, 193]}}, "conductivity_over_relaxation_time_1e18_per_ohm_m_s": {"300 K": [0.015, 0.14, 1.4, 13], "600 K": [0.012, 0.12, 1.2, 12], "900 K": [0.0099, 0.099, 0.98, 9.1]}, "conductivity_over_relaxation_time_by_axis_1e18_per_ohm_m_s": {"a": {"300 K": [0.0013, 0.013, 0.14, 2.8], "600 K": [0.0035, 0.035, 0.36, 4.4], "900 K": [0.0044, 0.044, 0.45, 4.8]}, "b": {"300 K": [0.012, 0.12, 1.2, 11], "600 K": [0.0098, 0.098, 0.97, 8.9], "900 K": [0.0075, 0.075, 0.74, 6.8]}, "c": {"300 K": [0.03, 0.3, 3.0, 27], "600 K": [0.024, 0.24, 2.4, 21], "900 K": [0.018, 0.18, 1.7, 16]}}, "fermi_level_below_the_valence_band_top_eV": {"300 K": [-0.15, -0.09, -0.03, 0.06], "600 K": [-0.35, -0.23, -0.11, 0.03], "900 K": [-0.58, -0.4, -0.22, -0.02]}, "conductivity_mass_in_electron_masses": {"300 K": [1.9, 1.9, 2.0, 2.1], "600 K": [2.3, 2.3, 2.3, 2.5], "900 K": [2.9, 2.9, 2.9, 3.1]}, "seebeck_mass_in_electron_masses": {"300 K": [4.4, 4.4, 4.3, 4.3], "600 K": [4.1, 4.1, 4.0, 3.9], "900 K": [3.7, 3.7, 3.7, 3.6]}, "highest_power_factor_over_relaxation_time_1e10_W_per_m_K2_s": {"300 K": 18, "600 K": 36, "900 K": 41}, "doping_at_that_power_factor_per_cm3": {"300 K": 7e+20, "600 K": 1e+21, "900 K": 1e+21}, "seebeck_coefficient_at_that_power_factor_microvolt_per_K": {"300 K": 133, "600 K": 177, "900 K": 213}, "gap_of_these_bands_eV": 4.87}, "structure": {"cell": {"a": 8.926, "b": 6.923, "c": 4.829}, "sites": [["In", "4a", 0, 0, 0], ["P", "4c", 0.1774, 0.25, 0.4822], ["O", "4c", 0.1219, 0.25, 0.7877], ["O", "4c", 0.3527, 0.25, 0.4611], ["O", "8d", 0.1256, 0.0639, 0.3459]], "relaxed_in": "r²SCAN", "starting_structure": "a calculated one from the Materials Project"}, "ground_state": {"method": "r²SCAN", "program": "dft", "energy_above_hull_meV_per_atom": 6, "magnetic_order": "none"}, "notes_on_the_results": {"notes": ["The bands are r²SCAN's, corrected by a fit to HSE06's own levels at 38 k-points. Near the edges the fit misses a point that is left out of it by about 5 meV, on average.", "The bands have a gap of 4.87 eV, against a gap of 3.74 eV in r²SCAN with spin–orbit coupling.", "Within 0.3 eV of their top, the valence bands have maxima at the zone-boundary point k = (0.5, 0, 0.5) (one valley, shared by 2 bands), at the zone-boundary point k = (0, 0.5, 0) (one valley, shared by 2 bands, 0.06 eV lower), at Γ (one valley, 0.26 eV lower) and at the zone-boundary point k = (0, 0.5, 0.5) (one valley, shared by 2 bands, 0.30 eV lower). Here k is in the reciprocal axes of the conventional cell. Valleys with a barrier of under 15 meV between them count as one. Where two bands cross, the interpolation can make the crossing look like a valley.", "The sums count the calculated bands' states within 1.2 eV of the band edges, with BoltzTraP2's limit on the Fermi function's argument (fd._FD_XMAX) set to 60. For the second set, our script finds the mean squared velocity at each energy in bins of 0.005 meV, on up to eight randomly shifted k-meshes.", "BoltzTraP2 interpolated the bands from 472 k-points that symmetry leaves distinct, and misses further points near the edges by about 1 meV. The crystal's lattice planes lie up to 8.9 Å apart, so each k-point near a band edge was put on a line of 12 across the zone, at right angles to those planes. As a check, the sums were repeated with lines of half as many, and with a Fourier series that is smoother from one line to the next, each time with other random shifts. That changes the given tables of Seebeck coefficients and conductivities by 3% or less, with a coefficient's size taken as at least 86 μV/K and at most 500.", "The values without an axis are for grains of all orientations side by side. It can conduct under 5% as well along a as it does at best, so the coefficient there is of little use.", "The highest power factor is sought among the dopings of 10¹⁷ to 10²¹ per cm³ that give the coefficient the carriers' own sign, and leave the Fermi level within 0.5 eV of the gap. At 600 and 900 K it is still rising at one of those limits.", "The remaining notes are on the crystal's structure and ground state.", "The crystal lies 6 meV per atom above another structure of this formula, a measured one (COD 2310636) in space group Cmcm."]}, "run_times": {"this_property": ["r²SCAN+SOC single point with band energies, 7 runs (24 atoms, 36 k-points): from 15 s (bands at 8 k-points) to 45 s (bands at 66 k-points) on 16 vCPUs (AMD EPYC), summing to 3.3 min.", "Gaussian-process model of a hybrid's correction to the bands, 3 runs: 1 to 2 s each on 4 vCPUs (AMD EPYC), summing to 5 s.", "HSE06+SOC single point with band energies, 3 runs (24 atoms, 18 k-points, light settings): from 70 s (bands at 9 k-points) to 76 s (bands at 12 k-points) on 32 vCPUs (AMD EPYC), summing to 3.6 min.", "r²SCAN+SOC single point with band energies, 3 runs (24 atoms, 36 k-points): from 36 s (bands at 90 k-points) to 1.8 min (bands at 89 k-points) on 16 vCPUs (Intel Xeon), summing to 3.1 min.", "BoltzTraP2, band interpolation and Boltzmann transport, 3 runs (24 atoms, 14 bands): from 16 s to 16 s (both of those: 472 irreducible k-points) on 4 vCPUs (AMD EPYC), summing to 48 s.", "BoltzTraP2, band interpolation and search for valleys (24 atoms, 14 bands, 209 irreducible k-points): 3 s on 4 vCPUs (AMD EPYC).", "Together these used 3.7 vCPU-hours."]}}